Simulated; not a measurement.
{"material": "amorphous C₇₈B₉Si₈N₅ at 3.133 g/cm³", "nominal_atomic_percent": {"B": 9.0, "C": 78.0, "N": 5.0, "Si": 8.0}, "how_its_cells_were_made": "Learned potentials (NEPs) cooled 6 melts of about 100 atoms (starting temperature 4800 to 5700 K) at 10 to 48 K/ps, at the stated density. Of several coolings of each, the amorphous one of lowest energy was annealed by the learned potential PET-MAD. The amorphous ones were 6 from NEP89. VASP, in r²SCAN+rVV10 without spin, then relaxed each glass's atoms at 0 K. Springs hindered gas molecules from forming while it was hot. The density is an input. So fast a quench leaves far more dangling bonds than a real film has, and the composition may really crystallise or unmix.", "cell": "Number 3 of 6. One cell's values scatter about the glass's.", "atoms_in_the_cell": {"B": 9, "C": 78, "N": 5, "Si": 8}, "structure": {"method": "A learned potential's quench, last relaxed in r²SCAN+rVV10 by our DFT code.", "cubic_cell_side_angstrom": 8.897, "positions_angstrom": {"B": [[1.33, 2.08, 2.11], [5.54, 1.66, 2.36], [8.12, 0.62, 5.69], [3.33, 3.44, 2.14], [5.41, 5.93, 4.89], [5.62, 0.27, 7.21], [8.82, 7.42, 6.34], [4.89, 7.56, 0.18], [8.37, 4.96, 7.25]], "C": [[2.31, 3.6, 6.88], [6.98, 0.73, 0.43], [4.53, 0.15, 8.4], [0.75, 8.28, 8.52], [3.19, 3.15, 4.7], [2.15, 4.1, 4.49], [5.98, 1.8, 4.88], [2.51, 6.75, 7.68], [4.46, 1.3, 4.95], [6.97, 0.1, 7.94], [6.28, 3.88, 3.65], [4.02, 5.53, 5.82], [4.06, 4.62, 1.55], [6.56, 7.23, 0.6], [7.17, 7.47, 8.13], [3.46, 7.89, 5.84], [8.77, 6.55, 3.3], [6.13, 0.03, 2.6], [8.07, 3.6, 0.83], [6.77, 3.3, 0.37], [2.57, 5.37, 5.19], [7.16, 8.87, 3.68], [4.86, 6.44, 7.87], [8.56, 8.83, 1.77], [6.21, 4.61, 8.66], [7.75, 6.79, 5.39], [6.29, 6.99, 5.81], [8.69, 7.26, 7.88], [8.58, 0.59, 3.23], [3.79, 1.99, 2.49], [1.62, 4.46, 5.86], [2.25, 8.66, 6.36], [0.8, 8.01, 1.12], [2.69, 1.15, 6.7], [6.75, 0.51, 5.0], [2.61, 1.28, 1.69], [8.34, 5.24, 0.81], [0.08, 2.79, 6.32], [3.62, 2.07, 4.0], [4.92, 1.7, 8.71], [6.48, 4.66, 4.92], [8.7, 2.32, 1.53], [4.62, 4.34, 6.57], [8.64, 5.3, 3.78], [8.11, 0.78, 7.27], [3.78, 2.54, 8.86], [0.25, 0.83, 8.39], [1.76, 5.73, 8.17], [6.1, 2.55, 3.6], [4.0, 1.82, 6.28], [5.29, 1.75, 7.05], [6.96, 8.45, 1.44], [7.92, 5.22, 5.04], [3.69, 4.1, 0.02], [6.11, 1.97, 0.65], [6.83, 4.97, 7.32], [0.11, 8.78, 4.6], [0.12, 4.29, 6.03], [3.63, 3.25, 6.16], [3.07, 0.43, 8.11], [1.55, 2.29, 6.93], [8.07, 7.6, 4.15], [0.22, 5.83, 8.27], [6.34, 2.55, 6.29], [6.11, 4.08, 6.24], [6.29, 6.49, 7.24], [1.26, 1.91, 8.34], [4.51, 8.64, 5.0], [8.37, 1.07, 0.79], [4.76, 4.81, 8.11], [2.63, 1.56, 0.11], [2.07, 8.15, 7.79], [6.81, 5.7, 0.88], [2.3, 4.35, 8.26], [7.81, 2.11, 6.61], [3.78, 6.68, 6.83], [5.82, 8.45, 5.73], [0.06, 2.05, 3.02]], "N": [[1.09, 8.08, 5.49], [1.82, 3.55, 2.0], [3.9, 7.49, 1.34], [2.69, 7.55, 3.23], [5.12, 6.27, 3.43]], "Si": [[2.28, 7.06, 4.74], [5.74, 5.07, 2.33], [4.7, 7.91, 3.19], [0.72, 6.29, 1.72], [0.73, 3.75, 3.43], [2.46, 8.43, 1.77], [3.1, 6.09, 2.03], [1.05, 3.4, 0.41]]}}, "density": {"method": "It's an input.", "g_per_cm3": 3.13}, "pressure": {"method": "The static pressure at that density, in r²SCAN+rVV10 by our DFT code.", "known_error": "It was within 1.5 GPa of VASP's in 19 films. It depends on the quench, and isn't a prediction of a deposited film's stress.", "gpa": 8.4}, "thermal_conductivity": {"method": "Calculated by the harmonic theory of Allen and Feldman, in r²SCAN+rVV10 without spin, by our plane-wave PAW DFT code. That relaxed the cell's atoms again at its volume, to 0.003 eV/Å, and found its force constants by perturbation theory, at 500 eV and the k-point (¼, ¼, ¼). They were interpolated to 4×4×4 wavevectors, with the long-ranged forces of the Born charges. A mode's diffusivity sums its couplings to the others by the heat flux, and we gave that sum's delta function a Gaussian's standard deviation of 2.8 meV, which is four spacings of the lower half of the modes. The modes have Bose–Einstein statistics, and the structure is frozen at every temperature. Anharmonicity, the long free paths of sound waves, any electrons' heat and a film's interfaces are left out.", "known_error": "It failed its check, and can read far too low. For 17 films of silicon nitride, silicon and carbon at room temperature, it gave a median 0.7 of the measured value, and 0.4 to 1.0 for eight in ten. It told them apart no better than one constant does. Hydrogenated silicon came out at a third of the measured value, and a bulk diamond-like carbon at under a tenth. Three carbon films read 0.8 to 1.5 at room temperature, and 0.4 to 0.9 at 100 K.", "cautions": ["Some of these results are doubtful; see the notes after them."], "at_300_k_w_per_m_k": 1.82, "along_x_y_and_z_at_300_k_w_per_m_k": [1.9, 1.97, 1.57], "by_temperature_w_per_m_k": {"100 K": 0.443, "150 K": 0.825, "200 K": 1.2, "250 K": 1.54, "300 K": 1.82, "400 K": 2.23, "500 K": 2.49, "600 K": 2.67}, "notes_on_the_results": {"cautions": ["In this cell, halving or doubling the Gaussian changes the value at 300 K by 15%.", "In this cell, halving or doubling the Gaussian changes the value at 100 K by 44%."]}}, "dielectric_response": {"method": "Perturbation theory in r²SCAN+rVV10 by our DFT code, on a shifted 2×2×2 mesh, with the ions' part from the harmonic modes at Γ. One soft mode can dominate that part in a cell.", "known_error": "These weren't checked against measurements, and defect levels in a quenched cell's gap can inflate them. In 16 cells the electronic constant was a median 7% above that of a method in VASP, and the static one 11%.", "electronic_dielectric_constant": 8.96, "static_dielectric_constant": 13.5, "mean_born_charges_e": {"B": 1.13, "C": -0.29, "N": -2.56, "Si": 3.13}}, "run_times": ["r²SCAN+rVV10 relaxation, perturbation theory with a field and Allen–Feldman sums in our DFT code (100 atoms): 396 s on 16 vCPUs (AMD EPYC)."]}